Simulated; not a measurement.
{"formula": "MgSiP2", "space_group": "I-42d", "property": "point defect", "of": {"defect": "P on Si's site"}, "method": {"name": "HSE06 supercell at one k-point, with the atoms held where r²SCAN left them after a search in PBEsol, and corrected for its size", "program": "VASP 6.6.1, with our DFT code for the band gap and the permittivities, and pydefect 0.10.1 for the correction", "known_error": "This sort of defect wasn't checked systematically, but donors' levels deeper than 0.1 eV were 0.3 eV from measured ones on average, and anion vacancies' 0.5 eV."}, "notes": ["Charges from +1 to −1 were calculated, in a supercell of 48 atoms whose images lie 10.4 Å apart. There, at one mean-value k-point, away from Γ, VASP relaxed ten defect structures with PBEsol, and then, with r²SCAN, the best at each charge that the defect held. A relaxation stops, often at its first step in the second functional, once it is predicted to gain under 4 meV more in the first or 8 meV in the second, and that gain is counted. One that runs out of steps may have up to 50 meV left. The size correction (after Kumagai and Oba) uses a static permittivity of 10.0 to 10.4 by axis.", "A DX centre isn't ruled out, since the search has missed that deep state of charge −1 in other such donors. Only the nearest neighbours are listed, so longer bonds may be left out.", "A shallow level's depth isn't the hybrid's own, since the model takes its mass and permittivity from the study in r²SCAN.", "The remaining notes are on the crystal's structure and ground state.", "The gap in r²SCAN is typically 20 to 30% too narrow, by our tests."], "values": {"host_band_gap_eV": 2.0, "stable_charges": [1, 0], "further_charges_may_be_stable": true, "transition_levels": [{"charges": "+1/0", "above_valence_band_eV": 1.95, "below_conduction_band_eV": 0.05, "kind": "shallow donor"}]}, "structure": {"cell": {"a": 5.722, "c": 10.192}, "sites": [["Mg", "4a", 0, 0, 0], ["Si", "4b", 0, 0, 0.5], ["P", "8d", 0.2927, 0.25, 0.125]], "relaxed_in": "r²SCAN", "starting_structure": "a calculated one from the Open Quantum Materials Database"}, "ground_state": {"method": "r²SCAN", "program": "our DFT code", "energy_above_hull_meV_per_atom": 0, "magnetic_order": "none"}, "notes_on_the_results": {"notes": ["VASP then ran HSE06 on three of the defect's structures and on the perfect cell, with the atoms held. Those are the states that were stable in r²SCAN or might become so, and the hybrid hasn't tested any other charge. The valence-band top is the perfect cell's highest level, moved by r²SCAN's step from its k-point to the true top, and the gap of 2.0 eV is HSE06's by our DFT code.", "As the Fermi level rises through the gap, the defect's charge goes from +1 to 0. (+1/0) is shallow: no deeper state of its electron was found, and a hydrogen-like model with a calculated band mass of 0.35 free-electron masses binds it by roughly 0.047 eV. No negative state was found to be stable in the gap (though −1 misses by only 0.02 eV).", "Counting from the valence-band top, the study from r²SCAN's energies, in the same gap, has (+1/−1) at 1.95 eV.", "At a charge of +1, it has 4 P at 2.21 Å, where Si had 4 P at 2.25 Å."]}, "run_times": {"this_property": ["Our DFT code, r²SCAN single point (8 atoms, 75 k-points): 5 s on 4 vCPUs (AMD EPYC).", "Our DFT code, HSE06 single point with band energies (8 atoms, 75 k-points, bands at 4 k-points): 31 s on 16 vCPUs (AMD EPYC).", "Our DFT code, r²SCAN single point with band energies (8 atoms, 5×5×5 k-mesh, bands at 4 k-points): 7 s on 4 vCPUs (AMD EPYC).", "Our DFT code, r²SCAN DFPT Γ-point phonons, permittivity and Born charges with their ground state (8 atoms, 5×5×5 k-mesh, 5×5×5 k-mesh for the density and further k-points of its own for the field's response): 1.8 min on 4 vCPUs (Intel Xeon).", "pydefect, finite-size charge corrections, 11 runs: 2 to 3 s each on 4 vCPUs, summing to 23 s.", "Its runs, timed or not, include those on the perfect crystal, and the semilocal search for the defect's structures."]}}